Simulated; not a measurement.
{"film": "amorphous Y₂O₃", "guest": "Pt", "charge": "0", "method": "Plane-wave PAW DFT in our DFT code, at Γ, in fixed periodic cells with one added atom of the guest. Many starts were proposed by a learned potential, and r²SCAN found every structure here, with a cutoff of 330 eV, coarse grids and a held total spin. Energies are single points at those structures, with a free spin and the program's search for lower electronic states, in r²SCAN, r²SCAN+rVV10 and PBEsol at 570 eV, and in HSE06 and DD-PBE0 at 510 eV. (The cutoffs are smooth, and the program's warnings quote their upper ends, 10% higher.) Another method may prefer another site, spin or path than r²SCAN's. DD-PBE0 is PBE0 with 1/ε∞ of exact exchange, here 0.26. A full shell with a wide gap was tested for a magnetic state only in r²SCAN. There is no spin–orbit coupling, and no thermal or zero-point term. A cell's highest filled and lowest empty Kohn–Sham levels are given where they lie at the guest, shifted for its images, which can put them outside the gap.", "cells": "The film is modelled by 6 periodic cells, with no surface, which were chosen from 12 for a low energy and a wide gap. First the learned potential PET-MAD-S 1.6 quenched them from the melt at a median rate of about 600 K/ps, with springs to keep hot anions from pairing. r²SCAN, in an earlier build of our DFT code, then aged each by keeping whichever of over 100 local disturbances lowered it, and r²SCAN+rVV10 relaxed it to zero stress. This record uses 2 of them.", "check_against_measurements": "This film and charge haven't been checked. In the method's main check, which it missed, singly charged ions' barriers in SiO₂ and As₂Se₃ were about a quarter too low. Six looser comparisons were from 56% too low to 31% too high, and four disputed or doubtful measurements were missed by factors of 2 to 9.", "known_errors": "Cells' barriers scatter by a median 21% of their mean. A missed chain leaves a barrier too high, and a missed site too low. Searched twice as hard from another seed, 11 barriers under 2.8 eV moved by a mean of 7% (37% at worst). Higher ones are usually too high: 11 moved by a mean of 12% (39% at worst), mostly downwards. The RPA, at r²SCAN's structures, differed from 113 full shells' barriers by a mean of 4%, and VASP's r²SCAN from 14 barriers by 1%. In cells four times as large, 9 barriers at charge +1 moved by a mean of 1.4%, and 3 other saddles weren't found again. Real films have rarer and deeper traps, and other defects, than a few small cells do.", "film_alone": {"atoms_in_a_cell": {"O": 63, "Y": 42}, "density_g_per_cm3": 5.17, "r²SCAN_permittivity_at_Γ_as_a_median_of_three_cells": {"static": 17.87, "optical": 3.85}, "gap_at_Γ_eV": {"r²SCAN": 4.31, "r²SCAN+rVV10": 4.23, "PBEsol": 3.71, "HSE06": 5.28, "DD-PBE0": 6.1}}, "definitions": "A cell's barrier is the highest top on the lowest chain of hops found that takes the guest from its lowest site to a site at least 10 Å away, and counts from the lowest site. The search, in r²SCAN, pulled the guest from the low sites in many directions, ran elastic bands between some of them, converged the saddles that mattered, and relaxed to both sides of each. The other methods were run only at the first site and r²SCAN's one or two highest tops, so they can miss their own highest. It's that atom's own barrier, with no field and no other defect. The charge is the whole cell's, and the barrier has no correction for its images. The film's strain energy is that of its atoms as they stand, with the guest taken away, over the untouched film. Its lasting change compares the last site with the first, each emptied and relaxed. Two of the film's atoms count as bonded up to 0.33 Å over their covalent radii's sum, unless both are Si, Ge, B or P and they share two or more N, O or C neighbours. A bond is listed as broken or made only if their distance also changes by over 0.5 Å, and a metal's contacts with metals, Si or Ge aren't listed.", "this_charge's_mean_energy_over_the_stablest_at_mid-gap_eV": {"r²SCAN": 0.0, "HSE06": 0.57}, "mean_barrier_eV": {"r²SCAN": 2.85, "r²SCAN+rVV10": 2.85, "PBEsol": 2.72, "HSE06": 2.93, "DD-PBE0": 2.94}, "methods_spread_percent_of_r²SCAN's": 8, "methods_agree_on_the_cells'_order": true, "rates": {"about": "log₁₀ of the rate a second of such a move, from each method's mean barrier, with an assumed prefactor of 10¹³ a second, no field, and the film and the charge unchanged. An error of 0.2 eV is 1.5 powers of ten at 400 °C.", "100 °C": {"r²SCAN": -25.5, "r²SCAN+rVV10": -25.5, "PBEsol": -23.7, "HSE06": -26.6, "DD-PBE0": -26.7, "r²SCAN's_slowest_and_fastest_cells": [-30.7, -20.3]}, "400 °C": {"r²SCAN": -8.3, "r²SCAN+rVV10": -8.3, "PBEsol": -7.4, "HSE06": -8.9, "DD-PBE0": -9.0, "r²SCAN's_slowest_and_fastest_cells": [-11.2, -5.5]}}, "by_cell": {"cell 1": {"search": "8 paths that a learned potential proposed, 330 pulls and 14 bands met 210 sites and 53 converged saddles, in 14,137 force calls, of which the last 4,807 gained little or nothing.", "barrier_eV": {"r²SCAN": 3.23, "r²SCAN+rVV10": 3.23, "PBEsol": 3.17, "HSE06": 3.37, "DD-PBE0": 3.38}, "r²SCAN": {"lowest_site": {"film's_bonds_changed": {"broken": {"Y–O": 6}, "made": {"Y–O": 7}}, "neighbours_Å": "O 1.99, O 2.02, Y 2.99", "guest's_Bader_charge_e": -0.31, "cell's_moment_μB": 0, "highest_filled_level": {"over_the_film's_valence_edge_eV": 1.18, "share_on_the_guest": 0.59}, "film's_strain_energy_eV": 0.71, "atoms_within_3.6_Å_of_the_guest_xyz": "O 1.29 -1.01 -1.13; O -1.17 1.12 1.20; Y -0.81 -2.69 1.01; Y -0.98 2.80 -0.41; O 0.93 2.30 -1.69; Y -2.95 -0.04 0.62; Y 2.98 -0.50 0.52; O 2.05 0.94 2.16; O -2.33 -2.03 -0.68; Y -1.15 -1.47 -2.61; Y 2.08 0.51 -2.63; Y 0.13 2.07 2.71; O 0.41 -2.04 2.75"}, "highest_top": {"distance_from_the_lowest_site_Å": 8.9, "film's_bonds_changed_since_then": {"broken": {"Y–O": 11}, "made": {"Y–O": 12}}, "neighbours_Å": "O 2.02, O 2.42, O 2.46, Y 2.62, Y 2.74, Y 3.46", "guest's_Bader_charge_e": -0.25, "cell's_moment_μB": 0, "highest_filled_level": {"over_the_film's_valence_edge_eV": 1.57, "share_on_the_guest": 0.61}, "lowest_empty_level": {"over_the_film's_valence_edge_eV": 3.63, "share_on_the_guest": 0.33}, "film's_strain_energy_eV": 2.18, "atoms_within_3.6_Å_of_the_guest_xyz": "O 1.89 0.34 0.61; O -2.13 0.40 1.08; O -0.97 -2.24 -0.28; Y -0.75 -1.20 2.21; Y 1.34 2.38 -0.18; O 0.04 -1.36 -2.80; Y -2.48 2.01 -0.47; O 1.66 1.54 -2.39; O -2.30 0.73 -2.30; Y -2.23 -1.44 -2.18; Y -0.37 1.02 -3.29; O -0.55 3.43 -0.79; O 0.82 -0.33 3.48"}, "hops": [{"top_eV": 3.22, "neighbours_at_the_top_Å": "O 1.99, Y 2.77, Y 2.79, Y 2.96, Y 3.02", "next_site_eV": 1.18, "neighbours_there_Å": "O 2.05, O 2.06, Y 2.80, Y 3.24", "guest_moves_Å": 3.8, "film's_largest_move_Å": 2.1, "lesser_sites_passed": 8}, {"top_eV": 2.72, "neighbours_at_the_top_Å": "O 2.09, O 2.27, Y 2.78, Y 2.90", "next_site_eV": 0.72, "neighbours_there_Å": "O 2.03, O 2.08, Y 2.93, Y 3.44", "guest_moves_Å": 2.4, "film's_largest_move_Å": 1.2, "lesser_sites_passed": 2}, {"top_eV": 2.24, "neighbours_at_the_top_Å": "O 2.01, O 2.30, Y 2.79, Y 2.99", "next_site_eV": 0.93, "neighbours_there_Å": "O 2.01, O 2.05, Y 2.77, Y 2.80", "guest_moves_Å": 1.0, "film's_largest_move_Å": 2.1, "lesser_sites_passed": 2}, {"top_eV": 3.05, "neighbours_at_the_top_Å": "O 2.26, O 2.33, O 2.59, Y 2.75, Y 2.89, Y 2.91, Y 3.04, Y 3.06, Y 3.29", "next_site_eV": 1.98, "neighbours_there_Å": "O 1.98, O 2.08, Y 2.61, Y 2.77", "guest_moves_Å": 2.6, "film's_largest_move_Å": 1.3, "lesser_sites_passed": 6}, {"top_eV": 3.01, "neighbours_at_the_top_Å": "O 1.99, O 2.43, Y 2.61, Y 2.85, Y 3.15", "next_site_eV": 0.91, "neighbours_there_Å": "O 2.03, O 2.04, Y 2.74, Y 3.05, Y 3.49", "guest_moves_Å": 2.4, "film's_largest_move_Å": 1.2, "lesser_sites_passed": 2}, {"top_eV": 3.23, "neighbours_at_the_top_Å": "O 2.02, O 2.42, O 2.46, Y 2.62, Y 2.74, Y 3.46", "next_site_eV": 2.56, "neighbours_there_Å": "O 2.09, O 2.09, O 2.43, Y 2.52, Y 2.72, Y 3.50", "guest_moves_Å": 4.6, "film's_largest_move_Å": 0.8, "lesser_sites_passed": 3}], "film's_bonds_changed_at_the_end": {"broken": {"Y–O": 7}, "made": {"Y–O": 7}}, "lasting_change_in_the_film_eV": 0.0}}, "cell 2": {"search": "7 paths that a learned potential proposed, 254 pulls and 15 bands met 141 sites and 44 converged saddles, in 9,019 force calls, of which the last 3,842 gained little or nothing.", "barrier_eV": {"r²SCAN": 2.47, "r²SCAN+rVV10": 2.47, "PBEsol": 2.28, "HSE06": 2.49, "DD-PBE0": 2.5}, "r²SCAN": {"lowest_site": {"film's_bonds_changed": {"broken": {"Y–O": 6}, "made": {"Y–O": 7}}, "neighbours_Å": "O 2.01, O 2.02, Y 2.71, Y 2.96", "guest's_Bader_charge_e": -0.28, "cell's_moment_μB": 0, "highest_filled_level": {"over_the_film's_valence_edge_eV": 1.02, "share_on_the_guest": 0.6}, "film's_strain_energy_eV": 0.83, "atoms_within_3.6_Å_of_the_guest_xyz": "O -1.21 -1.20 1.07; O 1.14 1.47 -0.79; Y -2.24 1.12 1.02; O 2.19 -0.91 1.57; Y 0.81 -1.85 -2.17; Y 2.98 0.39 -0.15; Y 0.34 -1.57 2.69; Y -2.42 -1.87 -0.68; O -1.62 2.77 -0.39; O 0.20 -0.11 -3.33; O 2.76 -1.66 -1.01; Y 0.80 3.26 0.44; O 1.99 2.03 2.01; O -0.61 -3.28 -1.08"}, "highest_top": {"distance_from_the_lowest_site_Å": 2.8, "film's_bonds_changed_since_then": {"broken": {"Y–O": 4}, "made": {"Y–O": 4}}, "neighbours_Å": "O 2.04, O 2.11, O 2.47, Y 2.64, Y 2.73, Y 2.77", "guest's_Bader_charge_e": -0.21, "cell's_moment_μB": 0, "highest_filled_level": {"over_the_film's_valence_edge_eV": 1.26, "share_on_the_guest": 0.52}, "film's_strain_energy_eV": 1.67, "atoms_within_3.6_Å_of_the_guest_xyz": "O 0.58 1.77 0.85; O -0.81 -1.63 -1.07; O -1.44 1.19 -1.62; Y 0.64 0.21 2.55; Y 0.13 -0.25 -2.72; Y -2.71 -0.43 -0.43; O -2.16 -1.22 1.61; Y -0.42 -2.75 1.06; O 2.22 -1.06 -1.74; Y 0.09 2.86 -1.08; O 1.45 1.58 -2.42; O 3.03 0.49 1.03; O 1.03 -1.97 2.59; Y 3.27 0.81 -1.19"}, "hops": [{"top_eV": 1.87, "neighbours_at_the_top_Å": "O 2.04, O 2.31, O 2.43, Y 2.89, Y 3.02", "next_site_eV": 0.87, "neighbours_there_Å": "O 1.99, O 2.02, Y 2.74, Y 2.78", "guest_moves_Å": 2.0, "film's_largest_move_Å": 1.0, "lesser_sites_passed": 1}, {"top_eV": 2.14, "neighbours_at_the_top_Å": "O 2.11, O 2.29, O 2.46, O 2.59, Y 3.06", "next_site_eV": 0.21, "neighbours_there_Å": "O 2.01, O 2.02, Y 2.71, Y 2.96", "guest_moves_Å": 2.1, "film's_largest_move_Å": 1.0, "lesser_sites_passed": 4}, {"top_eV": 2.47, "neighbours_at_the_top_Å": "O 2.04, O 2.11, O 2.47, Y 2.64, Y 2.73, Y 2.77", "next_site_eV": 1.05, "neighbours_there_Å": "O 2.02, O 2.06, Y 2.59, Y 2.83", "guest_moves_Å": 3.3, "film's_largest_move_Å": 1.7, "lesser_sites_passed": 4}, {"top_eV": 2.03, "neighbours_at_the_top_Å": "O 2.03, O 2.28, O 2.60, Y 3.80", "next_site_eV": 0.74, "neighbours_there_Å": "O 2.04, O 2.13, Y 3.37", "guest_moves_Å": 3.2, "film's_largest_move_Å": 1.0, "lesser_sites_passed": 2}, {"top_eV": 1.77, "neighbours_at_the_top_Å": "O 2.00, O 2.62, Y 2.78", "next_site_eV": 0.56, "neighbours_there_Å": "O 2.03, O 2.07, Y 2.99", "guest_moves_Å": 2.3, "film's_largest_move_Å": 0.6, "lesser_sites_passed": 1}, {"top_eV": 2.23, "neighbours_at_the_top_Å": "O 2.04, O 2.23, O 2.34, Y 2.73", "next_site_eV": 2.0, "neighbours_there_Å": "O 2.03, O 2.07, O 2.57, Y 2.66, Y 2.79", "guest_moves_Å": 2.7, "film's_largest_move_Å": 1.2, "lesser_sites_passed": 2}], "film's_bonds_changed_at_the_end": {"broken": {"Y–O": 11}, "made": {"Y–O": 11}}, "lasting_change_in_the_film_eV": 0.11}}}, "run_times": ["further relaxations at one charge, in r²SCAN at the searches' cutoff, in our DFT code, 2 runs (106 atoms): 88 to 90 s each on one H100.", "a stretch of the search for hops, in r²SCAN at the searches' cutoff, in our DFT code, 5 runs (106 atoms): 363 to 517 s each on one H100.", "searches for saddles and their ends with a learned potential, and not DFT, 4 runs (106 atoms): 228 to 444 s each on one shared H100.", "saddles from proposed paths, in r²SCAN at the searches' cutoff, in our DFT code, 2 runs (106 atoms): 123 to 196 s each on one H100.", "bands that could complete a lower chain, in r²SCAN at the searches' cutoff, in our DFT code, 2 runs (106 atoms): 30 to 47 s each on one H100.", "single points in r²SCAN, with the search for lower states, in our DFT code, 7 runs (105 to 106 atoms): 182 to 850 s each on 8 vCPUs (AMD EPYC 9755).", "single points in r²SCAN, then r²SCAN+rVV10, then PBEsol, with the search for lower states, in our DFT code, 5 runs (106 atoms): 243 to 463 s each on 8 vCPUs (AMD EPYC 9755).", "single points in HSE06, then DD-PBE0, with the search for lower states, in our DFT code, 5 runs (106 atoms): 36 to 64 s each on one H100.", "relaxations of the film with the guest taken out, in r²SCAN at the searches' cutoff, in our DFT code, 2 runs (105 atoms): 304 to 362 s each on 4 vCPUs (AMD EPYC 9755)."]}